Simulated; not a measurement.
{"formula": "Sc6MgBi2", "space_group": "P-62m", "property": "plasma frequency and Fermi velocity", "method": {"name": "r²SCAN", "program": "The DFT code and BoltzTraP2 26.3.1", "known_error": "In our tests on 28 metals, its plasma frequencies missed the measured ones by 13% in the median and were mostly too high, most of all in the magnets Fe and FeSn, at 1.7 and 2.6 times the measured."}, "notes": ["BoltzTraP2 interpolated the bands from 108 irreducible k-points. The sums over the Fermi surface are at 300 K, without spin–orbit coupling. The plasma frequency is Drude's, unscreened. All electrons are taken to have one mean free path λ, which isn't calculated. Correlations that make electrons heavier are left out."], "structure": {"cell": {"a": 7.98, "c": 4.006}, "sites": [["Sc", "3f", 0.3942, 0, 0], ["Sc", "3g", 0.7356, 0, 0.5], ["Mg", "1a", 0, 0, 0], ["Bi", "2d", "1/3", "2/3", 0.5]], "relaxed_in": "r²SCAN", "starting_structure": "a calculated one from the Alexandria database"}, "values": {"plasma_frequency_eV": 2.05, "rms_fermi_velocity_1e5_m_per_s": 2.14, "resistivity_times_mean_free_path_1e-16_ohm_m2": 27.8, "lowest_plasma_frequency_eV": 1.64, "highest_plasma_frequency_eV": 2.68, "resistivity_times_mean_free_path_along_best_axis_1e-16_ohm_m2": 17.3, "resistivity_times_mean_free_path_along_worst_axis_1e-16_ohm_m2": 40.1}, "ground_state": {"method": "r²SCAN", "program": "dft", "energy_above_hull_meV_per_atom": 93, "magnetic_order": "none"}, "notes_on_the_results": {"notes": ["The plasma frequency is 1.64 eV in the ab plane and 2.68 along c, with a root mean square of 2.05. On their own k-mesh, these sums have 0.86 states per eV and atom at the Fermi level.", "The resistivity times λ is 40.1 × 10⁻¹⁶ Ω m² in the ab plane and 17.3 along c, with a harmonic mean of 27.8."]}, "run_times": {"this_property": ["r²SCAN single point with band energies (9 atoms, 250 k-points, bands at 49 k-points): 31 s on 4 vCPUs (Intel Xeon).", "r²SCAN single point with band energies, 2 runs (9 atoms, 250 k-points): 13 s (bands at 320 k-points) and 14 s (bands at 108 k-points) on 16 vCPUs.", "BoltzTraP2, band interpolation and Boltzmann transport, 2 runs (9 atoms, 8 bands): 5 s (49 irreducible k-points) and 5 s (108 irreducible k-points) on 4 vCPUs (AMD EPYC).", "Together these used 9.9 vCPU-minutes."]}}